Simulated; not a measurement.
{"film": "amorphous In–Ga oxide (In:Ga = 1:1)", "defect": "one added F", "series": "Added F atoms in amorphous In–Ga oxide (In:Ga = 1:1), from site to site", "method": "Plane-wave PAW DFT in our DFT code, at the one k-point (¼, ¼, ¼) and at the film's own fixed lattice. r²SCAN found the structures, with the middle of a smooth cutoff at 330 eV in the searches and then at 540 eV. HSE06, DD-PBE0 and HISS are single points at those structures, at 510 eV. DD-PBE0 has 1/ε∞ = 0.275 of exact exchange, by the film's calculated ε∞, and HISS is a double range-separated hybrid. An even number of electrons was relaxed without spin, and then tested for a lower magnetic state in r²SCAN, but not in the hybrids. \"HSE06, relaxed\" is no single point, but has each structure converged again in HSE06. At each charge DFT relaxed starting structures about the site. Where a first round of those gave a form of the wanted sort, with an even number of electrons, a learned potential proposed more. The lowest form of that sort was taken, which needn't be the lowest in the cell. Where hops were searched, it then settled, step by step, into any lower minimum that it reaches with its charge kept, either over less than 0.2 eV or, if that minimum is no hop away, by a way no higher than its lowest hop. The film wasn't annealed about it. Only the ion F⁻ was searched, between the film's atoms or in the place of an O that it pushes out. The first starts lay within about 3.5 Å of the chosen O, and were followed wherever they relaxed to. A formation energy has the Fermi level at the same method's conduction edge, counts F from ½F₂ at rest, and has Kumagai and Oba's correction for a charge's images. The edges are from a 2×2×2 mesh through Γ. Electrons that spread over more than a quarter of the atoms are the band's, and give no value. Atoms' charges and spins, lengths and harmonic wavenumbers are r²SCAN's, the last with all but the defect's own atoms held. A free energy adds the ideal gases, those atoms' modes and an O₂'s spin states, less the chosen O's three modes for each O of the film that those atoms include or replace, and no other change in the film's vibrations or edges. To see whether the glass itself had relaxed, each of r²SCAN's forms was undone and relaxed, which can miss a gain. A form one hop away wasn't, and may include one. It's the end of a hop that was recorded, and others may end lower. In, Ga and Zn count as bonded to O, F or N within 2.65, 2.35 and 2.5 Å, and to Cl within 0.35 more. Two anions are bonded within 2.1 Å, or 2.3 with Cl. A metal's count of O leaves out an added O₂. Its bond to O is broken or made if it passes that length by 0.15 Å on both sides. Coordinates are in Å from the middle of the defect's anions, or from the O that has most of a lone hole, as are a form's distances to the chosen site and to other forms. The film's change leaves out any atom that is added or taken out, with its bonds.", "film's_making": "The film is modelled by 8 cubic, periodic and stoichiometric cells of 180 atoms, with no surface and no hydrogen of their own. A learned potential cooled each from a melt, at 10 K/ps from 1,900 to 700 K, at no pressure. r²SCAN relaxed the cells to zero pressure, though a cube keeps a shear stress of about 1 GPa, and aged them: it put a vacancy (neutral, and +2) or a proton at each O, or a hydride beside each metal atom, relaxed, undid that and relaxed again, and kept any form that was over 0.04 eV lower with no O–O or metal–metal bond. A wider search can still find lower ones. A sputtered or ALD film isn't made so, and its structure may differ.", "known_errors": "At 30 sites of ten such defects in three compositions, r²SCAN's search was repeated with up to twice the starts and other random shakes. Of their 55 forms, 51 kept their energy within 0.05 eV. The other four differed by 0.3 to 0.5 eV (20 to 35% of r²SCAN's mean gap), two each way, so a search can miss a lower form. In cells four times as large, relaxed again in r²SCAN at the lower cutoff and with no new search, 55 formation energies moved by 0.13 eV, and 39 levels by 0.12 (root mean squares; both about 9% of that gap). Those of charged added O, of two holes and of two trapped electrons moved by up to 0.5. At the same structures, 16 r²SCAN levels differed in VASP by 0.04 eV, and 47 formation energies by 0.08 (root mean squares; 3 and 6% of that gap).", "lab_check": "No energy or level of this defect in an amorphous film was compared with a measurement, so those and their trends with composition are unchecked. In crystals, the enthalpies of making ZnF₂ and GaF₃ from their metals' oxides and F₂, with O₂ given off, were compared with measured ones, at 298 K and with r²SCAN's harmonic modes. HSE06's were 2.5% off (0.05 eV for each F; a root mean square), within our bar of 0.2 eV, r²SCAN's and DD-PBE0's 3%, and HISS's 6%. HSE06's gap of amorphous InGaZnO₄ is 21% under measured ones, and DD-PBE0's and HISS's are 8 to 9% over.", "cell": {"atoms": "In36 Ga36 O108", "side_Å": 13.16, "film's_density_g/cm³": 6.02}, "site": "cell 8, site 169, an O that was chosen at random, apart from its cell's others", "cell's_gap_eV": {"r²SCAN": 1.48, "HSE06": 2.55, "DD-PBE0": 3.5, "HISS": 3.57, "HSE06, relaxed": 2.63}, "calculated_static_permittivity_in_the_correction": 12.9, "charges": [{"charge": "−1", "starting_structures": "45", "it_is": "a fluoride ion", "its_anions": [{"atom": "F", "its_metals_(and_how_many_O_each_has)": "In at 2.17 Å (5 O), Ga at 2.24 Å (4 O), In at 2.62 Å (5 O)", "Bader_charge_e": -0.81}], "from_the_chosen_site_Å": 3.59, "film's_change": {"furthest_move": "O by 1.85 Å", "move_over_0.5_Å": "7 O, 2 In and 1 Ga", "bonds_broken": "4 In–O and 3 Ga–O", "bonds_made": "3 In–O and 2 Ga–O"}, "atoms_within_3.5_Å_xyz": "F 0.00 0.00 0.00; In -0.46 -0.73 -1.99; Ga -0.54 2.05 0.75; In 2.17 0.54 1.36; O 1.28 2.23 0.54; In 0.25 -2.30 1.55; O -0.18 -2.70 -0.67; O -1.87 1.39 1.81; O -2.43 -0.11 -1.68; O 2.16 -1.63 1.22; O 0.72 0.19 2.90; O -1.00 2.66 -0.99; O -1.51 -1.47 2.24; O 0.36 0.97 -2.89; In 1.03 2.60 -1.64; O 3.28 0.32 -0.39", "its_own_atoms'_wavenumbers_cm⁻¹": [335, 223, 180], "formation_energy_eV": {"r²SCAN": -2.95, "HSE06": -2.88, "DD-PBE0": -3.34, "HISS": -3.62, "HSE06, relaxed": -2.94}, "of_which_the_images'_correction_in_r²SCAN_eV": 0.03, "to_add_for_a_free_energy_eV": {"against": "1 bar of F₂"}}], "notes": ["At charge −1, the film doesn't go back once the defect is undone, but in r²SCAN stays 0.26 eV over where it began."], "note_on_the_runs": "A run of rough relaxations has up to four, with the time of all and the steps of the longest.", "run_times": ["rough r²SCAN relaxations of a search, in our DFT code, 14 runs (180 to 181 atoms): 354 to 2,922 s each on 4 vCPUs (AMD EPYC, Intel Xeon).", "relaxations with a learned potential, and not DFT (181 atoms): 6 s on one shared H100.", "r²SCAN relaxation and single point, in our DFT code, 2 runs (180 to 181 atoms): 187 to 254 s each on 8 vCPUs (AMD EPYC).", "single points in HSE06, DD-PBE0, HISS, with the search for lower states, in our DFT code (181 atoms): 43 s on one H100.", "HSE06 relaxation and single point, in our DFT code (181 atoms): 28 s on one H100.", "r²SCAN force constants by finite differences, in our DFT code, 2 runs (180 to 181 atoms): 213 to 336 s each on 8 vCPUs (AMD EPYC).", "the molecule F₂ in each method, with its modes, in our DFT code (2 atoms): 213 s on 8 vCPUs (Intel Xeon).", "rough r²SCAN relaxations of a search, in our DFT code (180 atoms): 45 s on 8 vCPUs (AMD EPYC).", "r²SCAN relaxation and single point, in our DFT code (180 atoms): 12 s on one H200.", "single points in HSE06, DD-PBE0, HISS, with the search for lower states, in our DFT code (180 atoms): 46 s on one H200.", "HSE06 relaxation and single point, in our DFT code (180 atoms): 25 s on one H200.", "single points in r²SCAN, HSE06, DD-PBE0, HISS, with the search for lower states, in our DFT code (180 atoms): 130 s on one H200.", "single points in HSE06, with the search for lower states, in our DFT code (180 atoms): 44 s on one H200."]}